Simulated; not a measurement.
{"step": "Mo(PhEt)2* → Mo(PhEt)* + PhEt*", "covered_by": "H*, 16 in the cell, or 9.1 a nm²", "abbreviations": {"PhEt": "ethylbenzene, C8H10"}, "face": "Mo(110)", "about": "Part of a network of reactions for the thermal atomic layer deposition of Mo on itself. The slab was cut from the crystal at rev-vdW-DF2's lattice (a = 3.149 Å), and is 6.7 Å thick, with its lowest 50% of atoms held. In rev-vdW-DF2's tests of this slab with Cl, CO and an adatom, a finer k-mesh than the energies' moved an energy of adsorption by up to 0.03 eV (1.5%), a wider cell (where the site was the same) by 0.02 eV (0.8%), and more held layers by 0.02 eV (0.9%), where the percentages are of those energies' mean size. ", "method": "Plane-wave PAW DFT in our DFT code. rev-vdW-DF2 made the structures and vibrations, from starts that learned potentials proposed, and r²SCAN+rVV10, optB88-vdW and RPBE are single points on those structures. optB88-vdW is close kin to rev-vdW-DF2, so their agreement shows little. RPBE has no dispersion, so it binds large fragments too weakly, to the slab and to each other. A star marks what is adsorbed. Energies are electronic, with no zero-point energy unless they say so. PET-MAD ran with D3 dispersion. The slab is Mo100, with its lowest 50 atoms held, in a cell of 1.75 nm² by 27.5 Å, with a dipole correction. Its k-mesh is 2×2 shifted for structures and 3×3 for energies, which are extrapolated from a Gaussian smearing of 0.2 eV. Each energy had a search for lower electronic states. rev-vdW-DF2's also tested for a magnet, and the other methods have spin only where it found one. In a bond or a structure the slab's atoms are marked (s) and the layer's (l), and z is from the slab's highest atom under the layer alone. Atoms count as bonded within 1.22 times the sum of their covalent radii plus 0.1 Å, and hollows of different stacking aren't told apart. Wavenumbers are with the slab held still, so by the reduced mass the stretch of a bond to one of its atoms is too low, by up to about half where that atom is much the lighter. The layer is held still too, so the stretch of a heavy atom's bond to one of its light atoms can be several times too low. The layer's copies are spectators, and whatever the equation names is added to them. Every structure has that same count, which stay whole on the slab but are arranged anew, and its energy is taken against the layer alone, as its own search arranged it, which needn't be the lowest way. What is added can squeeze the spectators into the rest of a small cell, which can cost more than on a wide face at this coverage. Only a metal atom that is added, bare or in a complex, may bond to spectators, and not if one of its ligands is their like. Any other bond to one counts as another species, and so as another step. Whether such a layer would form, or last at a process's temperature, isn't tested here. Each reactant and product is at its lowest found, in a cell of its own with the whole layer. But Mo(PhEt)2* was sought by landing the free molecule, so a lower form may lie behind a barrier. A path may pass through such a form, and the values still count from the given one.", "the_layer_alone_in_rev-vdW-DF2": {"copies_by_their_bonds": {"H to 3 Mo": 16}}, "search": "The learned potential PET-MAD began 64 scans, tried tops in 128 further arrangements of the spectators, and refined the lowest. DFT tried 4 of its lowest paths, and a lower one may exist. Moves between sites, of the spectators too, are taken to be faster than the step.", "known_errors": ["Against 15 barriers of small molecules on Ru, Rh, Ir and NiAl, derived from measurements (three are those of functionals that match molecular beams, one of them RPBE), the mean absolute error was 0.41 eV (46% of the mean size) in rev-vdW-DF2, 0.50 (55%) in r²SCAN+rVV10, 0.35 (39%) in optB88-vdW and 0.16 (18%) in RPBE. On average rev-vdW-DF2 put the 7 from the gas 0.56 eV (77%) too low, the 5 splittings on the surface 0.29 eV (31%) too low and the 3 recombinations 0.28 eV (22%) too high. In rev-vdW-DF2, 29 differences between them of over 0.2 eV (0.87 on average) were 58% off, and 86% had the right sign. So rev-vdW-DF2 missed our pass mark (0.2 eV and 25%, with differences under 50% off and 85% right in sign). RPBE met it. Trends between faces are barely tested. No measured case had a halogen, a precursor or a large ligand, or was on Mo or a silicide.", "In all 26 whole reactions that were checked against tabulated enthalpies (of metal halides, carbonyls and RuO₄), all four methods put the way from the gaseous precursor to the film too far uphill, by a mean 1.6 to 1.9 eV a molecule (47% to 57% of the mean size). Their spread doesn't show this error, and how it's shared among the steps is unknown.", "That check is of clean faces. Among spectators only two values were checked, water's binding among O on Ru and CO's barrier to burning among O on Rh (with 0.44 of a layer, against the measured 0.5), and the mean absolute error was 0.18 eV (20% of the mean size) in rev-vdW-DF2, 0.33 (37%) in r²SCAN+rVV10, 0.18 (21%) in optB88-vdW and 0.27 (30%) in RPBE. These are too few for a pass.", "A lower arrangement may exist. A fragment that is no step's reactant has seldom had such a start.", "It found one for 1 of the 2 that had none.", "In 14 random cases with no spin in the narrower cells, VASP's r²SCAN+rVV10 gave the saddles' heights over their two ends within 0.008 eV of this program's on average (1.0% of their mean size), and 0.04 eV at worst."], "outcome": "On the lowest proposed path DFT couldn't converge this step's saddle, so the barrier is only an estimate, which may be too high or too low. The top is no stationary point: DFT relaxed it with its reacting coordinates held where PET-MAD's path was highest, and with springs on any other bond within the adsorbate that was about to part. Its distances from the slab were held too, as a first relaxation slid away from that point or was otherwise unsound. ", "in_rev-vdW-DF2": {"apart": {"Mo(PhEt)2*": "C to 1 Mo (×3); C to 3 Mo; C to 2 Mo"}, "at_the_top": {"bonds_to_the_slab_Å": {"C9–Mo(s)": [2.13], "C10–Mo(s)": [2.44, 2.45], "C12–Mo(s)": [2.17], "C14–Mo(s)": [2.37, 2.47], "C16–Mo(s)": [2.23], "C18–Mo(s)": [2.44, 2.45, 2.54]}, "own_bonds_Å": {"C2–C6": 1.52, "C6–C9": 1.52, "C9–C10": 1.47, "C10–C12": 1.47, "Mo1–C14": 2.45, "C12–C14": 1.48, "Mo1–C16": 2.08, "C14–C16": 1.51, "C9–C18": 1.48, "C16–C18": 1.52, "C20–C24": 1.53, "Mo1–C27": 2.22, "C24–C27": 1.51, "Mo1–C28": 2.16, "C27–C28": 1.44, "Mo1–C30": 2.17, "C28–C30": 1.44, "Mo1–C32": 2.31, "C30–C32": 1.44, "Mo1–C34": 2.31, "C32–C34": 1.42, "Mo1–C36": 2.22, "C27–C36": 1.43, "C34–C36": 1.44}, "bader_charge_e": -1.05, "bader_charges_e": {"Mo1": 1.12, "C2": 0.02, "C6": 0.07, "C9": -0.19, "C10": -0.25, "C12": -0.28, "C14": -0.36, "C16": -0.41, "C18": -0.34, "C20": 0.03, "C24": 0.06, "C27": -0.1, "C28": -0.15, "C30": -0.15, "C32": -0.12, "C34": -0.14, "C36": -0.17}, "work_function_eV": {"the_layer_alone": 4.84, "with_it": 3.94}, "moment_of_the_cell_μB": 0.74, "to_the_nearest_spectators_Å": ["H19–H(l) 2.23", "H26–H(l) 2.36", "H3–H(l) 2.40"]}}, "notes": ["The clean face's top is no saddle.", "In RPBE the reactant lies above the free molecule at this structure, so barriers and rates from that state mean little there."], "doubts": ["The barrier to getting through the layer from the gas has no estimate here, and may be what limits this step."], "run_times": ["a search for a fragment's layers with the learned potential PET-MAD (142 atoms): 2,122 s on 16 vCPUs (AMD EPYC).", "anneals by molecular dynamics, and relaxations with a learned potential, and not DFT (116 atoms): 119 s on one shared H100.", "relaxations with a learned potential, and not DFT (116 atoms): 2 s on one shared H100.", "rev-vdW-DF2 relaxation of a slab in our DFT code, 4 runs (116 atoms): 77 to 88 s each on 16 vCPUs (AMD EPYC).", "rev-vdW-DF2 single point on a slab in our DFT code, with a search for lower electronic states, 2 runs (116 atoms): 53 to 385 s each on 16 vCPUs (AMD EPYC).", "a search for a fragment's poses with the learned potential PET-MAD (137 atoms): 719 s on 16 vCPUs (AMD EPYC).", "a search for a step's saddles with the learned potential PET-MAD, 2 runs (137 to 153 atoms): 5,481 to 7,100 s each on 16 vCPUs (AMD EPYC).", "a search for a fragment's poses among spectators with the learned potential PET-MAD (153 atoms): 416 s on 16 vCPUs (AMD EPYC).", "rev-vdW-DF2 search for a saddle and its ends in our DFT code, with the learned potential PET-MAD choosing the steps (153 atoms): 24,370 s on 16 vCPUs (AMD EPYC).", "a run of our DFT code that needed more memory (116 atoms): 600 s on 16 vCPUs (AMD EPYC).", "rev-vdW-DF2 single point on a slab in our DFT code, with a search for lower electronic states, 2 runs (116 to 153 atoms): 285 to 301 s each on 32 vCPUs (AMD EPYC).", "r²SCAN+rVV10 single point on a slab in our DFT code, with a search for lower electronic states (116 atoms): 352 s on 16 vCPUs (AMD EPYC).", "optB88-vdW single point on a slab in our DFT code, with a search for lower electronic states (116 atoms): 93 s on 16 vCPUs (AMD EPYC).", "RPBE single point on a slab in our DFT code, with a search for lower electronic states (116 atoms): 80 s on 16 vCPUs (AMD EPYC).", "rev-vdW-DF2 relaxation of a held top in our DFT code, with the learned potential PET-MAD choosing the steps (153 atoms): 412 s on 16 vCPUs (AMD EPYC).", "r²SCAN+rVV10 single point on a slab in our DFT code, with a search for lower electronic states (153 atoms): 481 s on 32 vCPUs (Intel Xeon).", "optB88-vdW single point on a slab in our DFT code, with a search for lower electronic states (153 atoms): 812 s on 32 vCPUs (Intel Xeon).", "RPBE single point on a slab in our DFT code, with a search for lower electronic states (153 atoms): 215 s on 32 vCPUs (AMD EPYC).", "rev-vdW-DF2 force constants of an adsorbate by finite differences in our DFT code, 7 runs (153 atoms): 2,176 to 3,061 s each on 16 vCPUs (AMD EPYC, Intel Xeon)."]}